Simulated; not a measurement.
{"formula": "RbEuMo2O8", "space_group": "P4/nnc", "property": "relaxed structure and formation energy", "method": {"name": "r²SCAN", "program": "dft", "known_error": "On oxides and halides in our tests, it missed measured formation enthalpies by 0.07 eV per atom and volumes by 1% on average. Its competing phases and elements may have used any of our builds. Put on one zero, their energies agreed within 0.13 meV per atom in nine of ten, but about one magnetic run in fifty ended in another state."}, "notes": ["A learned potential took the relaxation's first steps, and DFT finished it. No distortion of lower symmetry was looked for, except any that an order of spins or orbitals brings, so the crystal may be unstable against one.", "The hull is built from a list of measured and predicted phases of these elements, in the same method. Most of those were relaxed by a learned potential and then loosely by DFT, which in a few left the potential's cell as it was.", "In our tests the cohesive energies of 22 transition metals missed by 0.4 eV per atom on average, and a compound carries its elements' errors in proportion.", "The formation energy is relative to bcc Rb, distorted bcc Eu (antiferromagnetic in r²SCAN), bcc Mo and O₂ molecules.", "r²SCAN puts Eu's filled 4f levels too high, which narrows the gap of a compound of divalent Eu or closes it, and its volume can be 5% too small. It also binds trivalent Eu too weakly, by about 0.6 eV for each Eu atom beyond its usual error, in our test against measurement.", "Beside the open 4f shell of trivalent Ce, Eu or Yb, the gap in r²SCAN usually opens at the 4f levels, and was 4 to 8 times too narrow in our tests on five oxides.", "r²SCAN can choose the wrong magnetic order, or give one to a crystal that really has none."], "caution": "Some of these results are doubtful; see the notes after them.", "values": {"formation_energy_eV_per_atom": -2.479, "energy_above_hull_meV_per_atom": 0, "cohesive_energy_eV_per_atom": 5.56, "band_gap_eV": 0.58, "gap_is_direct": false, "least_direct_gap_eV": 0.59, "density_g_per_cm3": 4.92, "volume_Å3_per_atom": 15.68, "magnetic_order": "ferromagnetic", "kind_of_order_is_decided_in_this_method": false, "net_moment_μB_per_formula_unit": 6.0, "dimensions_of_bonding": 3, "is_polar": false, "nearest_neighbours_Å": {"Mo–O": 1.77, "Eu–O": 2.42, "Rb–O": 3.06}, "neighbours": {"Rb": "8 O at 3.06 Å", "Eu": "8 O at 2.42 Å [EuO₈ square antiprism]", "Mo": "4 O at 1.77 Å [MoO₄ tetrahedron]", "O": "1 Mo at 1.77 Å, 1 Eu at 2.42 Å and 1 Rb at 3.06 Å"}, "shortest_distances_of_other_pairs_Å": {"Rb–Mo": 3.94, "Eu–Mo": 3.94}, "lowest_mixture_of_other_formulas": [{"formula": "Eu2Mo3O12", "space_group": "C2/c", "share_of_atoms": 0.567, "formation_energy_eV_per_atom": -2.518, "structure_is_from": "the Materials Project"}, {"formula": "Rb5EuMo4O16", "space_group": "P2/m", "share_of_atoms": 0.433, "formation_energy_eV_per_atom": -2.373, "structure_is_by_analogy": true}], "energy_above_that_mixture_meV_per_atom": -24}, "structure": {"origin_choice": 2, "cell": {"a": 6.302, "c": 9.475}, "sites": [["Rb", "2a", 0.25, 0.25, 0.25], ["Eu", "2b", 0.25, 0.25, 0.75], ["Mo", "4d", 0.25, 0.75, 0], ["O", "16k", 0.0527, 0.6405, 0.111]], "relaxed_in": "r²SCAN", "before_relaxation": {"source": "a guess, made by putting other elements into another crystal's structure, and relaxing or resizing it with learned potentials", "space_group": "P4/nnc", "origin_choice": 2, "cell": {"a": 6.304, "c": 9.431}, "sites": [["Rb", "2a", 0.25, 0.25, 0.25], ["Eu", "2b", 0.25, 0.25, 0.75], ["Mo", "4d", 0.25, 0.75, 0], ["O", "16k", 0.0525, 0.6401, 0.1112]]}}, "notes_on_the_results": {"notes": ["The lowest orders that were compared lie within 1 meV per magnetic atom of each other, so in this method the crystal would order only below about 10 K, if at all, unless other pairs of spins couple more strongly.", "Through its 8 O, Eu shares corners with 8 Mo. Through its 4 O, Mo shares corners with 4 Eu. That count leaves out Rb.", "Another structure of this formula, one from the Materials Project in space group C2/c, lies 8 meV per atom above the crystal.", "The relaxed crystal is itself among the listed phases, one built by analogy with a form of RbPrMo₂O₈.", "Its Eu has a moment of about 6 μB, which marks it as trivalent, or nearly so. The real trivalent ion has no moment in its ground state, since its orbital moment, which is left out here, cancels its spin. r²SCAN also puts its one empty majority-spin 4f level at or just above the Fermi level, which closes any real gap or makes it far too narrow.", "The magnetic order is undecided, since the lowest states are too close to rank with confidence.", "The band gap is indirect, from A to Γ. Both edges of the gap belong to the majority spin. The least direct gap within one spin lies at Γ."]}, "run_times": {"relaxation_and_ground_state": ["The learned potential PET-OMat, first guess at the structure, which DFT may not use (24 atoms): 9 s on 4 vCPUs (AMD EPYC).", "r²SCAN single point, 2 runs (24 atoms, spin-polarised): 41 s (36 k-points) and 43 s (64 k-points, light settings) on 4 vCPUs (Intel Xeon).", "r²SCAN single point, 9 runs (spin-polarised): from 10 s (24 atoms, 75 k-points, light settings) to 60 s (48 atoms, 32 k-points, light settings) on 16 vCPUs (Intel Xeon), summing to 4.7 min.", "r²SCAN relaxation (24 atoms, 75 k-points, spin-polarised, 6 steps): 34 s on 16 vCPUs (Intel Xeon).", "r²SCAN single point with band energies, 2 runs (24 atoms, 100 k-points, spin-polarised): 23 s (bands at 6 k-points) and 37 s (bands at 58 k-points) on 16 vCPUs.", "Together these used 1.8 vCPU-hours."]}}